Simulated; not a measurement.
{"formula": "In2TeSe", "space_group": "P-6m2", "property": "point defect", "of": {"defect": "Se vacancy"}, "method": {"name": "HSE06 supercell at one k-point, with the atoms held where r²SCAN+rVV10 left them after a search in PBEsol, and corrected for its size", "program": "VASP 6.6.1, with our DFT code for the band gap and the permittivities, and pydefect 0.10.1 for the correction", "known_error": "Seven anion vacancies' levels were 0.5 eV from measured ones on average."}, "notes": ["Charges from +2 to −2 were calculated, in a supercell of 56 atoms whose images lie 11.0 Å apart. There, at one mean-value k-point, away from Γ, VASP relaxed 15 defect structures with PBEsol, and then, with r²SCAN+rVV10, the best at each charge that the defect held. A relaxation stops, often at its first step in the second functional, once it is predicted to gain under 4 meV more in the first or 8 meV in the second, and that gain is counted. One that runs out of steps may have up to 50 meV left. The size correction (after Kumagai and Oba) uses a static permittivity taken as 8.6 to 11.2 by axis. In our DFT code's perturbation theory with r²SCAN a polar vibration is too near zero in frequency to fix the permittivity, and that vibration is taken as real and very soft. That functional gives this crystal a direct gap of only 0.43 eV, so the permittivity is a rough one, from a coarse k-mesh that avoids the points of high symmetry."], "caution": "The crystal's structure or ground state is in some doubt; see the notes after the results.", "values": {"host_band_gap_eV": 0.7, "stable_charges": [0], "transition_levels": []}, "structure": {"cell": {"a": 4.169, "c": 17.249}, "sites": [["In", "2g", 0, 0, 0.0803], ["In", "2h", "1/3", "2/3", 0.419], ["Te", "2i", "2/3", "1/3", 0.1647], ["Se", "2g", 0, 0, 0.3504]], "relaxed_in": "r²SCAN+rVV10", "starting_structure": "a calculated one, made by putting other elements into a structure from the Materials Project or the Crystallography Open Database and relaxing it with the learned potential PET-OMat"}, "ground_state": {"method": "r²SCAN+rVV10", "program": "our DFT code", "energy_above_hull_meV_per_atom": 19, "magnetic_order": "none"}, "notes_on_the_results": {"notes": ["VASP then ran HSE06 on four of the defect's structures and on the perfect cell, with the atoms held. Those are the states that were stable in r²SCAN or might become so, and the hybrid hasn't tested any other charge. The valence-band top is the perfect cell's highest level, moved by r²SCAN's step from its k-point to the true top, and the gap of 0.7 eV is HSE06's by our DFT code. These values leave out spin–orbit coupling, which narrows the ground state's gap by 0.09 eV.", "The defect is neutral at every Fermi level, with no level found in the gap. No positive state was found to be stable in the gap (though the crossing (+1/0) lies only 0.17 eV inside the valence band). No negative state was found to be stable in the gap (though the crossing (0/−1) lies only 0.04 eV inside the conduction band).", "Counting from the valence-band top, the study from r²SCAN+rVV10's energies, in the same gap, has (0/−1) at 0.62 eV.", "At a charge of 0, its 3 nearest In (at first 2.68 Å away) move about 0.3 Å inwards.", "The remaining notes are on the crystal's structure and ground state.", "In r²SCAN+rVV10, a gap as narrow as this crystal's is often half the real one, or less."]}, "run_times": {"this_property": ["Our DFT code, r²SCAN single point, 2 runs (8 atoms): 6 s (72 k-points) and 9 s (243 k-points) on 4 vCPUs (AMD EPYC 9R45).", "Our DFT code, r²SCAN single point with band energies, 3 runs (8 atoms): from 11 s (128 k-points, bands at 3 k-points) to 49 s (128 k-points, bands at 78 k-points) on 4 vCPUs (Intel Xeon), summing to 76 s.", "Our DFT code, HSE06 single point (8 atoms, 98 k-points): 52 s on 16 vCPUs (AMD EPYC).", "Our DFT code, r²SCAN DFPT permittivity and Born charges with their ground state (8 atoms, 54 k-points): 12 min on 4 vCPUs (Intel Xeon 6975P-C).", "Our DFT code, r²SCAN DFPT Γ-point phonons with their ground state (8 atoms, 54 k-points): 25 min on 4 vCPUs (Intel Xeon 6975P-C).", "pydefect, finite-size charge corrections, 19 runs: 2 to 4 s each on 4 vCPUs (AMD EPYC), summing to 51 s.", "Its runs, timed or not, include those on the perfect crystal, and the semilocal search for the defect's structures."]}}